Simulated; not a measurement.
{"material": "monolayer GaSe on PdTe₂", "family": "contacts to monolayer semiconductors", "design": {"channel": "GaSe", "contact": "PdTe2", "face": null}, "system": "monolayer GaSe on PdTe₂", "channel": "GaSe", "contact": "PdTe₂", "contact_structure": "1T", "contact_face": "(0001)", "method": "One unstrained sheet on a slab of the contact, relaxed in r²SCAN+rVV10 by our DFT code, with 0.1 eV of Gaussian smearing, from a structure that the learned potential PET-MAD had chosen and relaxed. The free sheet's HSE06 band edges, with spin–orbit shifts from r²SCAN in VASP, are placed by the electrostatic potential at the sheet's innermost atoms. The values are the cells' weighted mean.", "check_against_measurements": {"summary": "Against published spectra of 18 monolayers on clean conductors (such as those of Bruix et al.), hole barriers were 0.20 eV off (root mean square, and 0.64 at worst), and the change from one channel to another 0.13 eV off, while three monolayer transistors' electron barriers (Xing et al. and Liu et al.) were 0.16 to 0.63 eV under the calculated ones. The change from one contact to another is much less sure: in those spectra it was 0.23 eV off, no better than predicting no change (0.20), and in devices, mostly of thicker flakes that were calculated as one sheet, it was 0.34 eV off against 0.42, a gain that rests on one laboratory's series, with only 5 of 14 large calculated changes measured at half their size or more. One more measured contact gave no result, as its relaxation didn't settle. A later comparison, with one spectrum each of MoSSe, WSSe, PtTe₂, phosphorene, arsenene and PbI₂ (such as that of Sakano et al.), was worse: their hole barriers were 0.38 eV off (0.73 for phosphorene), and a change of channel 0.41 eV, against 0.73 for predicting none. Beyond those, only the dichalcogenides of Mo and W, PtSe₂, InSe and GaSe were compared. The other properties, the metallic compounds and most of the other contacts weren't.", "properties": {"electron barrier": {"bar": "missed, with an error of 0.23 eV in a change of contact in spectra, against 0.20 for predicting no change, though it met the bar in devices and, over all the spectra, for a change of channel", "least_change_taken_as_resolved": "0.45 eV"}, "hole barrier": {"bar": "missed, with an error of 0.23 eV in a change of contact in spectra, against 0.20 for predicting no change, though it met the bar in devices and, over all the spectra, for a change of channel", "least_change_taken_as_resolved": "0.45 eV"}}, "failed": {"a barrier's change between two contacts, against spectra": "an error in a change of 0.23 eV, against a bar of 0.40 and 0.20 for predicting no change, though it beat that against devices"}}, "limits": "This is an ideal, clean and static contact to an undoped sheet, unlike a metal that is evaporated straight onto one. The free sheet's edges are moved rigidly, which leaves out the contact's screening of the gap and the mixing of their states. Barriers read from transistors can be far lower. Only pure Fe, Co and Ni have spin, and no charge density wave is looked for, though a contact's free top layer can relax into one. The sheet can shift one thin slab's work function by up to about 0.3 eV.", "definitions": "The electron barrier is the sheet's conduction edge less the Fermi level, and the hole barrier the Fermi level less its valence edge. The spacing is between the two facing planes of atoms. The work of separation parts the two without letting either relax.", "free_sheet": {"structure": "GaSe type", "lattice_A": [3.75, 3.75], "ionisation_energy_eV": 6.312, "electron_affinity_eV": 3.324}, "values": {"electron_barrier_eV": 1.294, "hole_barrier_eV": 1.694, "work_function_of_slab_underside_eV": 4.79, "vacuum_level_change_on_adding_sheet_eV": -0.164, "rigid_work_of_separation_J_per_m2": 0.233, "spacing_between_outer_planes_A": 3.572}, "cells": [{"contact_thickness": "2 layers", "contact_strains": [0.0273, 0.0273], "area_A2": 194.88, "weight": 0.57, "values": {"electron_barrier_eV": 1.274, "hole_barrier_eV": 1.714, "work_function_of_slab_underside_eV": 4.796, "vacuum_level_change_on_adding_sheet_eV": -0.19, "rigid_work_of_separation_J_per_m2": 0.232, "spacing_between_outer_planes_A": 3.524}, "largest_force_eV_per_A": 0.012, "structure_from_learned_potential": {"cell_A": [[15.001, 0.0, 0.0], [-7.5, 12.991, 0.0], [0.0, 0.0, 29.992]], "symbols": ["Ga", "Ga", "Se", "Se", "Ga", "Ga", "Se", "Se", "Ga", "Ga", "Se", "Se", "Ga", "Ga", "Se", "Se", "Ga", "Ga", "Se", "Se", "Ga", "Ga", "Se", "Se", "Ga", "Ga", "Se", "Se", "Ga", "Ga", "Se", "Se", "Ga", "Ga", "Se", "Se", "Ga", "Ga", "Se", "Se", "Ga", "Ga", "Se", "Se", "Ga", "Ga", "Se", "Se", "Ga", "Ga", "Se", "Se", "Ga", "Ga", "Se", "Se", "Ga", "Ga", "Se", "Se", "Ga", "Ga", "Se", "Se", "Te", "Te", "Te", "Te", "Te", "Te", "Te", "Te", "Te", "Te", "Te", "Te", "Te", "Pd", "Pd", "Pd", "Pd", "Pd", "Pd", "Pd", "Pd", "Pd", "Pd", "Pd", "Pd", "Pd", "Te", "Te", "Te", "Te", "Te", "Te", "Te", "Te", "Te", "Te", "Te", "Te", "Te", "Te", "Te", "Te", "Te", "Te", "Te", "Te", "Te", "Te", "Te", "Te", "Te", "Te", "Pd", "Pd", "Pd", "Pd", "Pd", "Pd", "Pd", "Pd", "Pd", "Pd", "Pd", "Pd", "Pd", "Te", "Te", "Te", "Te", "Te", "Te", "Te", "Te", "Te", "Te", "Te", "Te", "Te"], "positions_A": [[6.358, 4.974, 21.77], [6.353, 4.971, 19.32], [6.374, 7.143, 22.937], [6.37, 7.129, 18.137], [4.497, 8.224, 21.775], [4.512, 8.218, 19.326], [4.492, 10.394, 22.937], [4.49, 10.378, 18.14], [2.619, 11.483, 21.769], [2.633, 11.485, 19.318], [2.6, 13.645, 22.947], [2.611, 13.658, 18.145], [0.733, 14.729, 21.763], [0.73, 14.733, 19.312], [0.731, 16.89, 22.945], [0.738, 16.904, 18.146], [10.101, 4.997, 21.79], [10.092, 5.014, 19.343], [10.107, 7.165, 22.951], [10.14, 7.172, 18.159], [8.238, 8.233, 21.754], [8.238, 8.238, 19.302], [8.234, 10.396, 22.928], [8.234, 10.402, 18.126], [6.358, 11.478, 21.758], [6.357, 11.476, 19.306], [6.344, 13.632, 22.957], [6.33, 13.662, 18.168], [4.474, 14.733, 21.794], [4.464, 14.741, 19.348], [4.465, 16.895, 22.976], [4.487, 16.929, 18.215], [13.858, 4.989, 21.849], [13.854, 4.995, 19.414], [13.866, 7.167, 22.988], [13.896, 7.151, 18.235], [11.994, 8.242, 21.797], [12.001, 8.25, 19.351], [11.992, 10.412, 22.948], [12.011, 10.4, 18.154], [10.113, 11.474, 21.763], [10.11, 11.467, 19.312], [10.11, 13.63, 22.953], [10.081, 13.641, 18.164], [8.224, 14.714, 21.808], [8.21, 14.702, 19.364], [8.236, 16.878, 22.992], [8.21, 16.887, 18.244], [17.615, 4.966, 21.823], [17.616, 4.952, 19.383], [17.635, 7.144, 22.973], [17.625, 7.108, 18.207], [15.755, 8.233, 21.821], [15.776, 8.232, 19.379], [15.75, 10.41, 22.958], [15.768, 10.376, 18.168], [13.875, 11.478, 21.773], [13.886, 11.475, 19.323], [13.868, 13.642, 22.941], [13.86, 13.636, 18.142], [11.983, 14.711, 21.779], [11.976, 14.695, 19.331], [12.0, 16.873, 22.961], [11.966, 16.862, 18.174], [0.035, -0.016, 14.722], [4.057, 1.011, 14.736], [1.187, 4.009, 14.69], [-1.761, 6.987, 14.697], [-4.633, 9.981, 14.728], [8.091, 1.995, 14.752], [5.212, 5.035, 14.726], [2.304, 8.029, 14.709], [-0.602, 10.999, 14.739], [12.138, 2.962, 14.714], [9.222, 5.988, 14.725], [6.354, 9.008, 14.729], [3.478, 11.986, 14.736], [1.752, 1.667, 13.415], [5.784, 2.678, 13.441], [2.898, 5.687, 13.408], [-0.014, 8.67, 13.421], [-2.891, 11.661, 13.43], [9.815, 3.654, 13.431], [6.929, 6.675, 13.41], [4.045, 9.672, 13.412], [1.156, 12.658, 13.444], [-1.147, 4.656, 13.412], [-4.054, 7.657, 13.405], [8.084, 10.657, 13.404], [12.712, 0.652, 13.416], [-0.56, 2.324, 12.12], [3.482, 3.348, 12.129], [0.579, 6.341, 12.121], [-2.322, 9.335, 12.123], [-5.187, 12.328, 12.118], [7.514, 4.338, 12.134], [4.629, 7.349, 12.11], [1.727, 10.333, 12.133], [6.35, 0.342, 12.149], [11.54, 5.323, 12.122], [8.653, 8.334, 12.102], [5.781, 11.323, 12.108], [10.395, 1.322, 12.138], [0.0, 0.0, 9.606], [4.039, 0.999, 9.606], [1.154, 3.997, 9.606], [-1.731, 6.995, 9.606], [-4.616, 9.993, 9.606], [8.077, 1.999, 9.606], [5.193, 4.997, 9.606], [2.308, 7.995, 9.606], [-0.577, 10.993, 9.606], [12.116, 2.998, 9.606], [9.231, 5.996, 9.606], [6.347, 8.994, 9.606], [3.462, 11.992, 9.606], [1.731, 1.666, 8.312], [5.77, 2.665, 8.312], [2.885, 5.663, 8.312], [0.0, 8.661, 8.312], [-2.885, 11.659, 8.312], [9.808, 3.664, 8.312], [6.924, 6.662, 8.312], [4.039, 9.66, 8.312], [1.154, 12.658, 8.312], [-1.154, 4.664, 8.312], [-4.039, 7.662, 8.312], [8.077, 10.66, 8.312], [12.693, 0.666, 8.312], [-0.577, 2.332, 7.0], [3.462, 3.331, 7.0], [0.577, 6.329, 7.0], [-2.308, 9.327, 7.0], [-5.193, 12.325, 7.0], [7.5, 4.33, 7.0], [4.616, 7.328, 7.0], [1.731, 10.326, 7.0], [6.347, 0.333, 7.0], [11.539, 5.33, 7.0], [8.654, 8.328, 7.0], [5.77, 11.326, 7.0], [10.385, 1.332, 7.0]]}, "structure_after_dft": {"cell_A": [[15.001, 0.0, 0.0], [-7.5, 12.991, 0.0], [0.0, 0.0, 29.992]], "symbols": ["Ga", "Ga", "Se", "Se", "Ga", "Ga", "Se", "Se", "Ga", "Ga", "Se", "Se", "Ga", "Ga", "Se", "Se", "Ga", "Ga", "Se", "Se", "Ga", "Ga", "Se", "Se", "Ga", "Ga", "Se", "Se", "Ga", "Ga", "Se", "Se", "Ga", "Ga", "Se", "Se", "Ga", "Ga", "Se", "Se", "Ga", "Ga", "Se", "Se", "Ga", "Ga", "Se", "Se", "Ga", "Ga", "Se", "Se", "Ga", "Ga", "Se", "Se", "Ga", "Ga", "Se", "Se", "Ga", "Ga", "Se", "Se", "Te", "Te", "Te", "Te", "Te", "Te", "Te", "Te", "Te", "Te", "Te", "Te", "Te", "Pd", "Pd", "Pd", "Pd", "Pd", "Pd", "Pd", "Pd", "Pd", "Pd", "Pd", "Pd", "Pd", "Te", "Te", "Te", "Te", "Te", "Te", "Te", "Te", "Te", "Te", "Te", "Te", "Te", "Te", "Te", "Te", "Te", "Te", "Te", "Te", "Te", "Te", "Te", "Te", "Te", "Te", "Pd", "Pd", "Pd", "Pd", "Pd", "Pd", "Pd", "Pd", "Pd", "Pd", "Pd", "Pd", "Pd", "Te", "Te", "Te", "Te", "Te", "Te", "Te", "Te", "Te", "Te", "Te", "Te", "Te"], "positions_A": [[6.357, 4.973, 21.759], [6.355, 4.972, 19.324], [6.371, 7.141, 22.916], [6.364, 7.13, 18.15], [4.494, 8.224, 21.764], [4.503, 8.22, 19.331], [4.491, 10.393, 22.917], [4.487, 10.379, 18.152], [2.619, 11.482, 21.758], [2.628, 11.483, 19.323], [2.599, 13.643, 22.925], [2.61, 13.654, 18.159], [0.731, 14.726, 21.752], [0.729, 14.73, 19.316], [0.729, 16.886, 22.924], [0.738, 16.9, 18.159], [10.102, 4.991, 21.777], [10.096, 5.004, 19.346], [10.105, 7.16, 22.928], [10.135, 7.165, 18.172], [8.236, 8.23, 21.743], [8.235, 8.235, 19.306], [8.234, 10.393, 22.907], [8.233, 10.399, 18.138], [6.359, 11.476, 21.748], [6.357, 11.474, 19.311], [6.344, 13.63, 22.934], [6.336, 13.66, 18.182], [4.475, 14.733, 21.781], [4.467, 14.739, 19.35], [4.465, 16.892, 22.955], [4.488, 16.922, 18.217], [13.858, 4.986, 21.832], [13.855, 4.991, 19.408], [13.865, 7.163, 22.966], [13.89, 7.148, 18.237], [11.994, 8.237, 21.785], [11.998, 8.246, 19.354], [11.992, 10.408, 22.926], [12.006, 10.396, 18.164], [10.113, 11.471, 21.751], [10.109, 11.466, 19.315], [10.112, 13.626, 22.931], [10.084, 13.641, 18.176], [8.227, 14.715, 21.796], [8.217, 14.706, 19.368], [8.235, 16.876, 22.971], [8.215, 16.887, 18.248], [17.613, 4.967, 21.813], [17.615, 4.957, 19.387], [17.632, 7.143, 22.953], [17.618, 7.111, 18.216], [15.753, 8.23, 21.807], [15.767, 8.231, 19.38], [15.749, 10.408, 22.935], [15.761, 10.376, 18.18], [13.873, 11.477, 21.76], [13.88, 11.476, 19.326], [13.867, 13.639, 22.923], [13.859, 13.636, 18.151], [11.985, 14.709, 21.767], [11.98, 14.698, 19.334], [11.999, 16.87, 22.94], [11.966, 16.867, 18.188], [0.022, -0.018, 14.654], [4.048, 1.007, 14.667], [1.172, 4.004, 14.627], [-1.758, 6.987, 14.632], [-4.636, 9.985, 14.662], [8.084, 1.995, 14.681], [5.206, 5.028, 14.66], [2.301, 8.02, 14.642], [-0.601, 10.995, 14.669], [12.128, 2.969, 14.646], [9.22, 5.99, 14.659], [6.351, 9.005, 14.664], [3.471, 11.983, 14.668], [1.742, 1.662, 13.352], [5.777, 2.672, 13.375], [2.893, 5.677, 13.349], [-0.012, 8.667, 13.356], [-2.893, 11.659, 13.364], [9.808, 3.656, 13.366], [6.925, 6.671, 13.348], [4.043, 9.667, 13.349], [1.152, 12.656, 13.377], [-1.154, 4.656, 13.347], [-4.054, 7.659, 13.346], [8.078, 10.655, 13.341], [12.702, 0.652, 13.353], [-0.57, 2.319, 12.059], [3.474, 3.338, 12.069], [0.576, 6.335, 12.061], [-2.324, 9.331, 12.062], [-5.193, 12.321, 12.055], [7.505, 4.334, 12.072], [4.624, 7.341, 12.052], [1.727, 10.33, 12.07], [6.345, 0.336, 12.084], [11.532, 5.323, 12.062], [8.649, 8.33, 12.043], [5.775, 11.319, 12.047], [10.387, 1.321, 12.076], [0.0, 0.0, 9.667], [4.039, 0.999, 9.667], [1.154, 3.997, 9.667], [-1.731, 6.995, 9.667], [-4.616, 9.993, 9.667], [8.077, 1.999, 9.667], [5.193, 4.997, 9.667], [2.308, 7.995, 9.667], [-0.577, 10.993, 9.667], [12.116, 2.998, 9.667], [9.231, 5.996, 9.667], [6.347, 8.994, 9.667], [3.462, 11.992, 9.667], [1.731, 1.666, 8.378], [5.77, 2.665, 8.378], [2.885, 5.663, 8.378], [0.0, 8.661, 8.378], [-2.885, 11.659, 8.378], [9.808, 3.664, 8.378], [6.924, 6.662, 8.378], [4.039, 9.66, 8.378], [1.154, 12.658, 8.378], [-1.154, 4.664, 8.378], [-4.039, 7.662, 8.378], [8.077, 10.66, 8.378], [12.693, 0.666, 8.378], [-0.577, 2.332, 7.07], [3.462, 3.331, 7.07], [0.577, 6.329, 7.07], [-2.308, 9.327, 7.07], [-5.193, 12.325, 7.07], [7.5, 4.33, 7.07], [4.616, 7.328, 7.07], [1.731, 10.326, 7.07], [6.347, 0.333, 7.07], [11.539, 5.33, 7.07], [8.654, 8.328, 7.07], [5.77, 11.326, 7.07], [10.385, 1.332, 7.07]]}}, {"contact_thickness": "2 layers", "contact_strains": [-0.0362, -0.0362], "area_A2": 158.34, "weight": 0.43, "values": {"electron_barrier_eV": 1.321, "hole_barrier_eV": 1.667, "work_function_of_slab_underside_eV": 4.782, "vacuum_level_change_on_adding_sheet_eV": -0.129, "rigid_work_of_separation_J_per_m2": 0.233, "spacing_between_outer_planes_A": 3.636}, "largest_force_eV_per_A": 0.011, "structure_from_learned_potential": {"cell_A": [[-3.75, 12.991, 0.0], [-9.376, -9.743, 0.0], [0.0, 0.0, 30.91]], "symbols": ["Ga", "Ga", "Se", "Se", "Ga", "Ga", "Se", "Se", "Ga", "Ga", "Se", "Se", "Ga", "Ga", "Se", "Se", "Ga", "Ga", "Se", "Se", "Ga", "Ga", "Se", "Se", "Ga", "Ga", "Se", "Se", "Ga", "Ga", "Se", "Se", "Ga", "Ga", "Se", "Se", "Ga", "Ga", "Se", "Se", "Ga", "Ga", "Se", "Se", "Ga", "Ga", "Se", "Se", "Ga", "Ga", "Se", "Se", "Te", "Te", "Te", "Te", "Te", "Te", "Te", "Te", "Te", "Te", "Te", "Te", "Pd", "Pd", "Pd", "Pd", "Pd", "Pd", "Pd", "Pd", "Pd", "Pd", "Pd", "Pd", "Te", "Te", "Te", "Te", "Te", "Te", "Te", "Te", "Te", "Te", "Te", "Te", "Te", "Te", "Te", "Te", "Te", "Te", "Te", "Te", "Te", "Te", "Te", "Te", "Pd", "Pd", "Pd", "Pd", "Pd", "Pd", "Pd", "Pd", "Pd", "Pd", "Pd", "Pd", "Te", "Te", "Te", "Te", "Te", "Te", "Te", "Te", "Te", "Te", "Te", "Te"], "positions_A": [[-19.096, -4.829, 22.721], [-19.092, -4.834, 20.275], [-19.102, -2.667, 23.897], [-19.115, -2.671, 19.106], [-20.985, -1.593, 22.736], [-20.992, -1.606, 20.294], [-20.972, 0.574, 23.91], [-20.995, 0.571, 19.16], [-22.856, 1.669, 22.77], [-22.856, 1.668, 20.335], [-22.847, 3.848, 23.91], [-22.831, 3.829, 19.16], [-17.234, -1.584, 22.722], [-17.239, -1.586, 20.276], [-17.217, 0.582, 23.89], [-17.233, 0.572, 19.099], [-19.1, 1.658, 22.734], [-19.097, 1.651, 20.292], [-19.087, 3.829, 23.894], [-19.096, 3.809, 19.113], [-20.963, 4.919, 22.74], [-20.949, 4.917, 20.298], [-20.972, 7.088, 23.897], [-20.961, 7.074, 19.108], [-15.355, 1.671, 22.706], [-15.356, 1.674, 20.257], [-15.352, 3.835, 23.874], [-15.351, 3.832, 19.07], [-17.225, 4.916, 22.704], [-17.218, 4.914, 20.255], [-17.236, 7.076, 23.887], [-17.235, 7.09, 19.094], [-19.103, 8.171, 22.72], [-19.099, 8.175, 20.274], [-19.109, 10.332, 23.897], [-19.105, 10.344, 19.105], [-11.597, 1.678, 22.732], [-11.594, 1.682, 20.288], [-11.604, 3.847, 23.887], [-11.586, 3.836, 19.096], [-13.48, 4.915, 22.702], [-13.481, 4.91, 20.252], [-13.491, 7.073, 23.891], [-13.499, 7.089, 19.106], [-15.364, 8.166, 22.728], [-15.369, 8.165, 20.284], [-15.368, 10.329, 23.908], [-15.359, 10.353, 19.155], [-17.239, 11.424, 22.737], [-17.245, 11.435, 20.294], [-17.23, 13.594, 23.893], [-17.211, 13.593, 19.11], [-0.016, -0.016, 15.578], [-1.85, 6.477, 15.541], [-2.789, 2.707, 15.58], [-3.757, -1.058, 15.577], [-4.678, -4.858, 15.593], [-4.697, 9.183, 15.568], [-5.616, 5.405, 15.593], [-6.573, 1.65, 15.565], [-7.489, -2.137, 15.538], [-8.411, -5.956, 15.569], [-9.389, 4.33, 15.59], [-10.337, 0.535, 15.536], [-2.188, 0.545, 14.099], [-4.06, 7.025, 14.104], [-4.988, 3.257, 14.112], [-5.935, -0.514, 14.089], [-6.86, -4.325, 14.103], [-6.884, 9.752, 14.113], [-7.811, 5.956, 14.135], [-8.76, 2.175, 14.099], [-9.685, -1.623, 14.072], [-10.601, -5.425, 14.092], [-11.563, 4.86, 14.112], [-12.522, 1.073, 14.089], [-5.331, 11.371, 12.651], [-3.42, 4.867, 12.661], [-4.366, 1.104, 12.65], [-5.311, -2.688, 12.661], [-9.994, 6.489, 12.681], [-6.257, 7.581, 12.683], [-7.182, 3.801, 12.68], [-8.127, 0.018, 12.647], [-9.045, -3.794, 12.65], [-9.99, -7.591, 12.65], [-10.953, 2.7, 12.657], [-11.886, -1.09, 12.649], [0.0, 0.0, 9.917], [-1.875, 6.496, 9.917], [-2.813, 2.706, 9.917], [-3.75, -1.083, 9.917], [-4.688, -4.872, 9.917], [-4.688, 9.202, 9.917], [-5.625, 5.413, 9.917], [-6.563, 1.624, 9.917], [-7.5, -2.165, 9.917], [-8.438, -5.954, 9.917], [-9.376, 4.33, 9.917], [-10.313, 0.541, 9.917], [-2.188, 0.541, 8.476], [-4.063, 7.037, 8.476], [-5.0, 3.248, 8.476], [-5.938, -0.541, 8.476], [-6.875, -4.33, 8.476], [-6.875, 9.743, 8.476], [-7.813, 5.954, 8.476], [-8.751, 2.165, 8.476], [-9.688, -1.624, 8.476], [-10.626, -5.413, 8.476], [-11.563, 4.872, 8.476], [-12.501, 1.083, 8.476], [-5.313, 11.367, 7.0], [-3.438, 4.872, 7.0], [-4.375, 1.083, 7.0], [-5.313, -2.706, 7.0], [-10.001, 6.496, 7.0], [-6.25, 7.578, 7.0], [-7.188, 3.789, 7.0], [-8.126, 0.0, 7.0], [-9.063, -3.789, 7.0], [-10.001, -7.578, 7.0], [-10.938, 2.706, 7.0], [-11.876, -1.083, 7.0]]}, "structure_after_dft": {"cell_A": [[-3.75, 12.991, 0.0], [-9.376, -9.743, 0.0], [0.0, 0.0, 30.91]], "symbols": ["Ga", "Ga", "Se", "Se", "Ga", "Ga", "Se", "Se", "Ga", "Ga", "Se", "Se", "Ga", "Ga", "Se", "Se", "Ga", "Ga", "Se", "Se", "Ga", "Ga", "Se", "Se", "Ga", "Ga", "Se", "Se", "Ga", "Ga", "Se", "Se", "Ga", "Ga", "Se", "Se", "Ga", "Ga", "Se", "Se", "Ga", "Ga", "Se", "Se", "Ga", "Ga", "Se", "Se", "Ga", "Ga", "Se", "Se", "Te", "Te", "Te", "Te", "Te", "Te", "Te", "Te", "Te", "Te", "Te", "Te", "Pd", "Pd", "Pd", "Pd", "Pd", "Pd", "Pd", "Pd", "Pd", "Pd", "Pd", "Pd", "Te", "Te", "Te", "Te", "Te", "Te", "Te", "Te", "Te", "Te", "Te", "Te", "Te", "Te", "Te", "Te", "Te", "Te", "Te", "Te", "Te", "Te", "Te", "Te", "Pd", "Pd", "Pd", "Pd", "Pd", "Pd", "Pd", "Pd", "Pd", "Pd", "Pd", "Pd", "Te", "Te", "Te", "Te", "Te", "Te", "Te", "Te", "Te", "Te", "Te", "Te"], "positions_A": [[-19.099, -4.829, 22.693], [-19.096, -4.832, 20.259], [-19.102, -2.668, 23.86], [-19.113, -2.669, 19.097], [-20.982, -1.592, 22.706], [-20.987, -1.6, 20.276], [-20.974, 0.575, 23.868], [-20.991, 0.572, 19.139], [-22.855, 1.667, 22.727], [-22.856, 1.667, 20.302], [-22.85, 3.842, 23.868], [-22.837, 3.83, 19.139], [-17.232, -1.585, 22.693], [-17.235, -1.586, 20.26], [-17.219, 0.58, 23.855], [-17.232, 0.573, 19.092], [-19.1, 1.658, 22.704], [-19.097, 1.653, 20.274], [-19.092, 3.828, 23.857], [-19.1, 3.812, 19.106], [-20.968, 4.917, 22.708], [-20.957, 4.918, 20.279], [-20.976, 7.085, 23.86], [-20.968, 7.075, 19.098], [-15.355, 1.668, 22.682], [-15.356, 1.672, 20.246], [-15.353, 3.832, 23.843], [-15.353, 3.831, 19.07], [-17.226, 4.914, 22.682], [-17.222, 4.914, 20.246], [-17.236, 7.074, 23.854], [-17.236, 7.085, 19.089], [-19.104, 8.167, 22.693], [-19.102, 8.17, 20.259], [-19.109, 10.328, 23.86], [-19.105, 10.338, 19.096], [-11.599, 1.675, 22.702], [-11.596, 1.681, 20.272], [-11.605, 3.842, 23.854], [-11.592, 3.836, 19.089], [-13.48, 4.913, 22.68], [-13.482, 4.911, 20.244], [-13.488, 7.072, 23.855], [-13.496, 7.087, 19.101], [-15.362, 8.163, 22.701], [-15.368, 8.163, 20.27], [-15.365, 10.327, 23.867], [-15.361, 10.345, 19.135], [-17.237, 11.418, 22.706], [-17.242, 11.427, 20.276], [-17.231, 13.587, 23.856], [-17.215, 13.588, 19.103], [-0.019, -0.011, 15.47], [-1.856, 6.476, 15.446], [-2.796, 2.699, 15.473], [-3.752, -1.06, 15.471], [-4.682, -4.857, 15.49], [-4.695, 9.19, 15.468], [-5.615, 5.402, 15.49], [-6.571, 1.639, 15.465], [-7.493, -2.141, 15.444], [-8.424, -5.957, 15.469], [-9.395, 4.327, 15.487], [-10.338, 0.534, 15.442], [-2.19, 0.543, 13.986], [-4.063, 7.027, 14.004], [-4.993, 3.252, 14.005], [-5.935, -0.523, 13.985], [-6.866, -4.328, 14.003], [-6.882, 9.75, 14.007], [-7.813, 5.954, 14.033], [-8.76, 2.171, 13.999], [-9.688, -1.625, 13.976], [-10.612, -5.425, 13.987], [-11.567, 4.864, 14.004], [-12.519, 1.077, 13.985], [-5.328, 11.366, 12.568], [-3.429, 4.867, 12.58], [-4.371, 1.097, 12.567], [-5.312, -2.698, 12.581], [-9.995, 6.49, 12.6], [-6.257, 7.576, 12.602], [-7.187, 3.798, 12.599], [-8.127, 0.012, 12.571], [-9.051, -3.796, 12.573], [-9.994, -7.588, 12.567], [-10.949, 2.703, 12.578], [-11.886, -1.09, 12.573], [0.0, 0.0, 10.023], [-1.875, 6.496, 10.023], [-2.813, 2.706, 10.023], [-3.75, -1.083, 10.023], [-4.688, -4.872, 10.023], [-4.688, 9.202, 10.023], [-5.625, 5.413, 10.023], [-6.563, 1.624, 10.023], [-7.5, -2.165, 10.023], [-8.438, -5.954, 10.023], [-9.376, 4.33, 10.023], [-10.313, 0.541, 10.023], [-2.188, 0.541, 8.605], [-4.063, 7.037, 8.605], [-5.0, 3.248, 8.605], [-5.938, -0.541, 8.605], [-6.875, -4.33, 8.605], [-6.875, 9.743, 8.605], [-7.813, 5.954, 8.605], [-8.751, 2.165, 8.605], [-9.688, -1.624, 8.605], [-10.626, -5.413, 8.605], [-11.563, 4.872, 8.605], [-12.501, 1.083, 8.605], [-5.313, 11.367, 7.134], [-3.438, 4.872, 7.134], [-4.375, 1.083, 7.134], [-5.313, -2.706, 7.134], [-10.001, 6.496, 7.134], [-6.25, 7.578, 7.134], [-7.188, 3.789, 7.134], [-8.126, 0.0, 7.134], [-9.063, -3.789, 7.134], [-10.001, -7.578, 7.134], [-10.938, 2.706, 7.134], [-11.876, -1.083, 7.134]]}}], "run_times": ["starting structure from the learned potential PET-MAD, 2 runs (124 to 142 atoms): 34 to 51 s each on 16 vCPUs (AMD EPYC).", "r²SCAN+rVV10 relaxation in our DFT code, 2 runs (124 to 142 atoms): 1,004 to 1,011 s each on 60 vCPUs (AMD EPYC, Intel Xeon).", "r²SCAN+rVV10 single point in our DFT code, 2 runs (124 to 142 atoms): 377 to 433 s each on 60 vCPUs (AMD EPYC, Intel Xeon).", "r²SCAN+rVV10 single points on the whole and its two parts in our DFT code, 2 runs (124 to 142 atoms): 283 to 438 s each on 60 vCPUs (AMD EPYC, Intel Xeon)."]}